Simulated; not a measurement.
{"property": "binding of a point defect to a dislocation", "host": "ZnTe", "host_structure": "zinc-blende", "dislocation": "30° Shockley partial", "burgers_vector": "1/6⟨112⟩, 2.50 Å long", "line": "⟨110⟩", "glide_plane": "{111}", "core": "Te core", "form": "a bonding that the learned potential proposed", "defect": "Fe in place of Zn", "series": ["Substitutes for Zn, and its vacancy, at the 30° Shockley partial (Te core) in ZnTe, by defect", "Fe in place of Zn at the dislocations of ZnTe, by dislocation"], "definition": "The defect's energy in the perfect crystal less that at its best place found at the core, each over the same cell without it, so that a positive value means attraction. The defect is defined by the atoms added and removed, and may take any shape. The main value has the Fermi level at the middle of each method's own gap, and on each side the charge that HSE06 makes stable there, among those found. The cores' own bands keep their filling.", "cell": "A periodic cell of 576 atoms, 17.3 Å long along the line, has two straight dislocations of opposite sign, joined by a ribbon of intrinsic stacking fault. Each lies 21 Å from the nearest other, and the cell was strained to cancel its mean stress, except along the line. The two cores are chemically unlike, and can carry opposite charges, which shifts each one's electrostatic potential. One dislocation takes the defect.", "method": "Plane-wave PAW DFT in our DFT code, at 0 K, with no vibrations or spin–orbit coupling. Every run has a cutoff of 330 eV (the middle of its fade, and below the program's default for many elements), with our DFT code's larger frozen core for Te, and Gaussian smearing of 0.01 eV. r²SCAN relaxed the structures, at its own lattice. The values in HSE06 and a dielectric-dependent r²SCAN hybrid (12.7% exact exchange, which is 1/ε∞ in r²SCAN) are single points on those. Each supercell's energy follows our DFT code's search for lower electronic states, magnetic ones included. The exceptions are these runs, which lacked the memory for it, and began from r²SCAN's moments, or had no spin where it had none: HSE06 at the core, at the charge +2 and +1; HSE06 in the perfect crystal, at the charge 0. Of those, each open shell was also run with its total moment 2 μB higher, and where possible lower, and takes the lowest energy. The reference is a perfect supercell of 576 atoms with the same length along the line. Forces are under 0.02 eV/Å, at the k-point (¼, ¼, ¼). Charged cells have Kumagai and Oba's correction, with r²SCAN's static permittivity (a mean of 10.5), and the two cells are aligned by the potential at the atoms farthest from the cores. A charge counts only where our own test finds its carriers bound to the defect, and not spread through the cell or along a core. A carrier that only a hybrid's own relaxation would trap is missed.", "search": "At the core the learned potential PET-OMat made 62 relaxations, from unlike sites and from random leaps. At each charge of the main search another learned potential relaxed 42 starts. DFT relaxed 27 structures: the lowest of those and some sites picked for their strain or bonding, and at other charges its own lowest and some with a bond opened, and some for their likeness to the crystal's best. The perfect crystal was searched likewise, with 5 in DFT.", "known_errors": "This kind of calculation missed its small check against measurements. In Si, r²SCAN binds neutral O 44% and neutral B 90% more strongly than measured, and neutral Au 53% more weakly, though measurements average over sites. A weaker check of sites, mostly against images of nitride alloys, passed with 9 of 10: in eight cases in GaN, AlN and diamond (four from one experiment) r²SCAN puts the solute on the observed side of the core, as its size alone would, and in GaN it picks the dislocation that gathers more Al, but not the one that gathers more Mg. Binding energies in other hosts, and the charge levels, are unchecked. In 15 repeats, a cell with 1.8 times the atoms changed r²SCAN's binding by 0.025 eV (3%) on average, and by up to 0.08 eV (20%) for a charged dopant in GaAs. In 5, a longer line changed it by 0.016 eV (1%) on average. In 29 random cases, two searches from different seeds, one twice as wide and neither with exchanges of atoms, gave main values within 0.05 eV in 25. For a vacancy and an interstitial in SiC they differed by 0.6 and 0.7 eV (19 and 66%). In 6 cases the energy at some charge differed by over 0.1 eV, so the other charges and the levels are less sure. On 67 bindings in 14 semiconductors, r²SCAN in VASP differed by 0.024 eV (2%) on average, and at most by 0.18 eV (43%), for Cu in InP. That leaves out five in which VASP ended in another spin state, and those in which it gave no value. In 58 tests of r²SCAN, PBEsol and RPBE on small cells, these settings gave forces within 0.5% of those at 600 eV with the default cores.", "charge": {"at_the_core": 0, "in_the_perfect_crystal": 0}, "binding_energy_eV": {"r²SCAN": 0.11, "HSE06": 0.12, "dielectric-dependent r²SCAN hybrid": 0.13}, "by_charge": {"+3": {"r²SCAN at the core": "4 Te at 2.65–2.70 Å, 5.0 μB, but not stable while the clean core is neutral, so the core itself may hold these carriers", "r²SCAN in the perfect crystal": "not calculated"}, "+2": {"r²SCAN at the core": "4 Te at 2.67–2.69 Å, 4.0 μB, but not stable while the clean core is neutral, so the core itself may hold these carriers", "r²SCAN in the perfect crystal": "leaves holes in a band"}, "+1": {"r²SCAN at the core": "4 Te at 2.58–2.70 Å, 3.0 μB", "r²SCAN in the perfect crystal": "4 Te at 2.62 Å, 5.0 μB"}, "0": {"r²SCAN at the core": "4 Te at 2.59–2.75 Å, 4.0 μB", "r²SCAN in the perfect crystal": "4 Te at 2.64–2.65 Å, 4.0 μB", "binding_eV": {"r²SCAN": 0.11, "HSE06": 0.12}}, "−1": {"r²SCAN at the core": "4 Te at 2.61–2.69 Å, 3.0 μB", "r²SCAN in the perfect crystal": "4 Te at 2.61 Å, 3.0 μB"}, "−2": {"r²SCAN at the core": "changes the other dislocation's bonds, probably by passing carriers to it", "r²SCAN in the perfect crystal": "leaves electrons in a band"}}, "charge_levels": {"about": "Transitions between the charges that count, in eV above the perfect crystal's valence edge, so with no shallow, hydrogen-like ones. HSE06 has only the charges that r²SCAN makes stable, or nearly so, in or near its gap, at the core or in the crystal. The core's are given only within the window in which the clean core stays neutral, as judged by the clean array's bands and by opening or forming a bond to trap two carriers, with like trials of one. Here it's narrowed by a deeper trap, which separate runs found by relaxing a guest's charged form without the guest.", "r²SCAN": {"crystal's_gap": 1.8, "in_the_perfect_crystal": {"+1/0": 0.08, "0/−1": 1.3}, "window": [0.48, 1.64], "at_the_core": {"0/−1": 1.56}}, "HSE06": {"crystal's_gap": 2.24, "in_the_perfect_crystal": {"0/−1": 1.82}, "window": [0.8, 2.08], "at_the_core": "none found", "binding_eV_with_the_Fermi_level_at_the_window's_ends": [0.13]}}, "by_place": {"about": "r²SCAN's binding at each unlike place that it relaxed, with the charge 0 there and in the perfect crystal.", "columns": ["x from the core's middle (Å)", "y", "the clean site's volume (% over the crystal's)", "nearest atoms", "binding (eV)"], "rows": [[0.2, 0.3, -2.0, "4 Te at 2.59–2.75 Å", 0.11], [-0.7, 0.3, -2.2, "4 Te at 2.59–2.74 Å", 0.11], [2.3, 3.8, 4.3, "4 Te at 2.65–2.71 Å", 0.04], [11.7, -10.1, 0.0, "4 Te at 2.64–2.65 Å", 0.0, "between the dislocations"], [-4.4, 0.5, -1.1, "4 Te at 2.54–2.69 Å", -0.02], [3.9, 0.4, -0.8, "4 Te at 2.54–2.68 Å", -0.05], [3.0, 0.4, -0.8, "4 Te at 2.54–2.74 Å", -0.31]]}, "structures_in_r²SCAN": {"about": "Of the main states. Atoms are given in Å from the guest, with z along the line, and at the core y normal to {111}. The crystal's nearest neighbours are 2.65 Å apart. A Löwdin charge depends on its basis, and suits only a comparison of the two places.", "clean_core": {"period_ang": 8.65, "in_8.65_ang_of_line": {"rings_of_3_4_5_or_7_atoms": {"4": 1}, "atoms_without_their_four_usual_neighbours": {"Te bonded to 3 Zn": 2}}, "shortest_and_longest_bonds_ang": {"Zn–Te": [2.56, 2.75]}, "least_and_greatest_bond_angle_deg": [84, 134]}, "at_the_core": {"ang_from_the_core's_middle": 0.4, "side": "level with its middle", "clean_site's_Voronoi_volume_percent_over_the_crystal's": -2.0, "clean_site's_neighbours": {"Te": 4}, "nearest_atoms": "4 Te at 2.59–2.75 Å", "ang_off_its_site": 0.11, "host_atoms_that_moved_over_0.3_bonds": 0, "Lowdin_charge_e": 0.89, "moment_added_to_the_cell_muB": 4.0, "guest's_Hirshfeld_moment_muB": 3.45, "atoms": ["Fe 0.00 0.00 0.00", "Te 1.32 -0.85 -2.06", "Te -2.26 -0.77 1.18", "Te -0.41 2.67 -0.40", "Te 1.27 -0.81 2.30", "Zn -0.99 0.02 3.47", "Te -2.17 -0.78 -3.02", "Zn 1.42 -3.38 -1.58", "Zn 2.09 3.58 -0.23", "Zn -2.27 -3.40 0.91", "Zn 3.71 0.06 -1.95", "Zn -1.70 3.62 1.69", "Zn 3.70 0.12 2.36", "Zn 1.39 -3.40 2.70", "Te -1.06 -4.31 -1.29", "Zn -1.72 3.51 -2.61", "Te -0.48 2.68 3.86"]}, "in_the_perfect_crystal": {"nearest_atoms": "4 Te at 2.64–2.65 Å", "ang_off_its_site": 0.0, "host_atoms_that_moved_over_0.3_bonds": 0, "Lowdin_charge_e": 0.9, "moment_added_to_the_cell_muB": 4.0, "guest's_Hirshfeld_moment_muB": 3.45, "relaxation_volume_from_the_cell's_pressure_ang3": 0.3, "atoms": ["Fe 0.00 0.00 0.00", "Te 1.24 -0.89 2.16", "Te 1.25 -0.87 -2.16", "Te 0.01 2.65 -0.01", "Te -2.49 -0.89 0.01", "Zn -3.74 0.00 -2.16", "Zn 1.25 -3.53 -2.16", "Zn 3.74 0.00 2.16", "Zn -1.25 3.53 2.16", "Zn 0.00 0.00 -4.33", "Zn 0.00 0.00 4.33", "Zn 2.50 3.54 0.00", "Zn 3.75 0.00 -2.17", "Zn 1.25 -3.53 2.17", "Zn -1.25 3.54 -2.17", "Zn -2.50 -3.53 0.00", "Zn -3.75 0.00 2.17"]}}, "run_times": ["r²SCAN relaxation of the host alone in the dipole's cell, with a search for lower electronic states, in our DFT code (576 atoms): 57 s on one H100.", "a search of a defect's sites and shapes, with the learned potential PET-OMat, 2 runs (576 atoms): 147 to 212 s each on 16 vCPUs (AMD EPYC 9755).", "r²SCAN relaxation of the defect in the dipole's cell, with a search for lower electronic states, in our DFT code, 27 runs (576 atoms): 116 to 506 s each on one H100.", "relaxations with a learned potential, and not DFT, 11 runs (576 atoms): 3 to 10 s each on one shared H100.", "r²SCAN relaxation of the host after the guest has left, in the dipole's cell, with a search for lower electronic states, in our DFT code, 6 runs (576 atoms): 66 to 84 s each on one H100.", "HSE06 single point of the defect in the dipole's cell, with a search for lower electronic states, in our DFT code, 3 runs (576 atoms): 749 to 1,770 s each on one H100.", "HSE06 single point of the host alone in the dipole's cell, with a search for lower electronic states, in our DFT code (576 atoms): 124 s on one H100.", "HSE06 single point of the defect in the dipole's cell, with a search for lower electronic states, in our DFT code, which lacked memory, which ended unfinished, 3 runs: 3,420 to 4,312 s each on 32 vCPUs (AMD EPYC).", "HSE06 single point of the defect in the dipole's cell, with no search for lower electronic states, in our DFT code, 3 runs (576 atoms): 266 to 392 s each on one H100.", "HSE06 single point of the defect in the dipole's cell, at another total spin and with no search for lower electronic states, in our DFT code, 6 runs (576 atoms): 104 to 598 s each on one H100.", "r²SCAN relaxation of carriers that the clean core traps, in the dipole's cell, with a search for lower electronic states, in our DFT code, 7 runs (576 atoms): 152 to 400 s each on one H100.", "HSE06 single point of carriers that the clean core traps, in the dipole's cell, with a search for lower electronic states, in our DFT code, 2 runs (576 atoms): 153 to 161 s each on one H100.", "dielectric-dependent r²SCAN hybrid single point of the defect in the dipole's cell, with a search for lower electronic states, in our DFT code (576 atoms): 887 s on one H100.", "dielectric-dependent r²SCAN hybrid single point of the host alone in the dipole's cell, with a search for lower electronic states, in our DFT code (576 atoms): 190 s on one H100.", "r²SCAN relaxation of the host alone in the perfect supercell, with a search for lower electronic states, in our DFT code (576 atoms): 49 s on one H100.", "r²SCAN relaxation of the defect in the perfect supercell, with a search for lower electronic states, in our DFT code, 5 runs (576 atoms): 112 to 215 s each on one H100.", "HSE06 single point of the defect in the perfect supercell, with a search for lower electronic states, in our DFT code, 2 runs (576 atoms): 207 to 998 s each on one H100.", "HSE06 single point of the host alone in the perfect supercell, with a search for lower electronic states, in our DFT code (576 atoms): 127 s on one H100.", "HSE06 single point of the defect in the perfect supercell, with a search for lower electronic states, in our DFT code, which lacked memory, which ended unfinished: 3,025 s on 32 vCPUs (AMD EPYC).", "HSE06 single point of the defect in the perfect supercell, with no search for lower electronic states, in our DFT code (576 atoms): 300 s on one H100.", "HSE06 single point of the defect in the perfect supercell, at another total spin and with no search for lower electronic states, in our DFT code, 2 runs (576 atoms): 110 to 458 s each on one H100.", "dielectric-dependent r²SCAN hybrid single point of the defect in the perfect supercell, with a search for lower electronic states, in our DFT code (576 atoms): 1,073 s on one H100.", "dielectric-dependent r²SCAN hybrid single point of the host alone in the perfect supercell, with a search for lower electronic states, in our DFT code (576 atoms): 191 s on one H100."]}